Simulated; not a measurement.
{"formula": "La2YInO", "space_group": "P4/mmm", "property": "orbital make-up of the electronic states", "method": {"name": "r²SCAN+rVV10, with Löwdin's projections of the states", "program": "our DFT code", "known_error": "In our tests on 61 crystals, our DFT code and VASP agreed within 0.05 eV on a centre and 1 point on a share nine times in ten, but another choice of orbitals often changes a share by 10 to 60% of itself, and typically moves a centre by 0.1 eV, or by 0.3 for an early metal's d and 0.7 for a metal's p."}, "notes": ["Our DFT code projects the states on free atoms' orbitals, made orthogonal by Löwdin's method, and our own script averages over energy, so counts and shares are approximate.", "A shell's centre is the mean energy of the middle 80% of its filled states, over all its element's atoms, and its marks are the means around their 10% and 90% points. Its count includes its share of the bonds, so a formally empty shell has one too.", "What a shell has below the lowest energy that is counted, as in the 2s bands of N, O and F, is left out, so its count can be short.", "Energies are from the Fermi level, and states are counted down to −12 eV, or −17 for In 5s. A shell may have gaps between its marks, so its centre is a mean and needn't be a level. Weight in a distant band can pull a mark far out, and the centre too.", "Densities of states are of both spins, and are converged to about 5%, except beside narrow peaks and in dips. Those at the Fermi level are averaged over about 0.1 eV, so beside a steep edge they take in its tail.", "The rest of the states lies in shells that aren't named, such as most elements' outer s, or in no orbital, as between the atoms. Most metals' empty p shells aren't projected on, so their neighbours' counts and shares take in part of that weight.", "The d shells of La and Y are wide enough to take in part of the neighbours' states, so their weight in the filled states and at the Fermi level can be too high.", "The f shell of La is empty in the free atom, so its count is mixed in from other states, and its weight in the filled states and at the Fermi level depends much on the projection.", "These states are calculated without spin–orbit coupling, which would split In 5p."], "values": {"filled_shells": {"La 5d": {"electrons_per_atom": 2.1, "centre_eV": -1.94, "lower_mark_eV": -5.9, "upper_mark_eV": -0.3}, "La 4f": {"electrons_per_atom": 0.1, "centre_eV": -2.31, "lower_mark_eV": -5.8, "upper_mark_eV": -0.2}, "Y 4d": {"electrons_per_atom": 1.8, "centre_eV": -1.92, "lower_mark_eV": -6.0, "upper_mark_eV": -0.2}, "In 5s": {"electrons_per_atom": 1.1, "centre_eV": -5.55, "lower_mark_eV": -6.0, "upper_mark_eV": -4.7}, "In 5p": {"electrons_per_atom": 2.2, "centre_eV": -1.61, "lower_mark_eV": -2.5, "upper_mark_eV": -0.8}, "O 2p": {"electrons_per_atom": 4.7, "centre_eV": -5.76, "lower_mark_eV": -6.6, "upper_mark_eV": -4.9}}, "states_at_the_fermi_level_per_eV_per_atom": 0.64, "mean_states_per_eV_per_atom_in_ranges_from_the_fermi_level": {"−1.5 to 0 eV": 0.61, "−0.3 to 0 eV": 0.54, "0 to 0.3 eV": 0.74, "0 to 1.5 eV": 1.04}, "shares_at_the_fermi_level_percent": {"La 5d": 54, "Y 4d": 24, "La 4f": 7, "In 5p": 6, "O 2p": 2, "the rest": 6}, "states_at_the_fermi_level_per_eV_per_atom_of_its_element": {"La 5d": 0.87, "La 4f": 0.11, "Y 4d": 0.77, "In 5s": 0.007, "In 5p": 0.18, "O 2p": 0.069}}, "structure": {"cell": {"a": 5.081, "c": 4.764}, "sites": [["La", "2e", 0, 0.5, 0.5], ["Y", "1a", 0, 0, 0], ["In", "1c", 0.5, 0.5, 0], ["O", "1b", 0, 0, 0.5]], "relaxed_in": "r²SCAN+rVV10", "starting_structure": "a calculated one from the Alexandria database"}, "ground_state": {"method": "r²SCAN+rVV10", "program": "our DFT code", "energy_above_hull_meV_per_atom": 28, "magnetic_order": "none"}, "notes_on_the_results": {"notes": ["Within 1.5 eV of the Fermi level the density of states, per eV and atom and averaged over about 0.1 eV, is highest (1.39) at +1.10 eV. Within 1.5 eV of the Fermi level it is lowest (0.44) at −0.35 eV."]}, "run_times": {"this_property": ["Our DFT code, r²SCAN+rVV10 single point with density of states (5 atoms, 392 k-points, 2,366-point k-mesh for the density of states): 31 s on 4 vCPUs (AMD EPYC)."]}}